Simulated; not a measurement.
{"fragment": "NH2", "formula": "H2N", "covered_by": "(Cp)*, 3 in the cell, or 1.9 a nm²", "abbreviations": {"Cp": "cyclopentadienyl, C5H5"}, "face": "Ir(111)", "about": "Part of a network of reactions for the thermal atomic layer deposition of Ir on itself. The slab was cut from the crystal at rev-vdW-DF2's lattice (a = 3.859 Å), and is 11.1 Å thick, with its lowest 67% of atoms held. In rev-vdW-DF2's tests of this slab with Cl, CO and an adatom, a finer k-mesh than the energies' moved an energy of adsorption by up to 0.02 eV (1.0%), a wider cell (where the site was the same) by 0.05 eV (2.3%), and more held layers by 0.06 eV (2.9%), where the percentages are of those energies' mean size.", "method": "Plane-wave PAW DFT in our DFT code. rev-vdW-DF2 made the structures and vibrations, from starts that learned potentials proposed, and r²SCAN+rVV10, optB88-vdW and RPBE are single points on those structures. optB88-vdW is close kin to rev-vdW-DF2, so their agreement shows little. RPBE has no dispersion, so it binds large fragments too weakly, to the slab and to each other. A star marks what is adsorbed. Energies are electronic, with no zero-point energy unless they say so. PET-MAD ran with D3 dispersion. The slab is Ir150, with its lowest 100 atoms held, in a cell of 1.61 nm² by 27.5 Å, with a dipole correction. Its k-mesh is 2×2 shifted for structures and 3×3 shifted for energies, which are extrapolated from a Gaussian smearing of 0.2 eV. Each energy had a search for lower electronic states. rev-vdW-DF2's also tested for a magnet, and the other methods have spin only where it found one. In a bond or a structure the slab's atoms are marked (s) and the layer's (l), and z is from the slab's highest atom under the layer alone. Atoms count as bonded within 1.22 times the sum of their covalent radii plus 0.1 Å, and hollows of different stacking aren't told apart. Wavenumbers are with the slab held still, so by the reduced mass the stretch of a bond to one of its atoms is too low, by up to about half where that atom is much the lighter. The layer is held still too, so the stretch of a heavy atom's bond to one of its light atoms can be several times too low. The layer's copies are spectators, and whatever the equation names is added to them. Every structure has that same count, which stay whole on the slab but are arranged anew, and its energy is taken against the layer alone, as its own search arranged it, which needn't be the lowest way. What is added can squeeze the spectators into the rest of a small cell, which can cost more than on a wide face at this coverage. Only a metal atom that is added, bare or in a complex, may bond to spectators, and not if one of its ligands is their like. Any other bond to one counts as another species, and so as another step. Whether such a layer would form, or last at a process's temperature, isn't tested here.", "the_layer_alone_in_rev-vdW-DF2": {"copies_by_their_bonds": {"C to 1 Ir (×5)": 3}}, "known_errors": ["Against 9 binding energies of H, O and small molecules on Ru, Rh and Ir, derived from measurements, the mean absolute error was 0.33 eV (29% of the mean size) in rev-vdW-DF2, 0.49 (43%) in r²SCAN+rVV10, 0.33 (29%) in optB88-vdW and 0.29 (25%) in RPBE. In rev-vdW-DF2, all of them were too strong. RPBE's error is mostly that of NH₃ and two alkanes, which it binds too weakly or not at all. In rev-vdW-DF2, 7 differences between them of over 0.2 eV (0.61 on average) were 25% off, and 100% had the right sign. So rev-vdW-DF2 missed our pass mark (0.2 eV and 25%, with differences under 50% off and 85% right in sign). Trends between faces are barely tested. No measured case had a halogen, a precursor or a large ligand, or was on Mo or a compound.", "That check is of clean faces. Among spectators only two values were checked, water's binding among O on Ru and CO's barrier to burning among O on Rh (with 0.44 of a layer, against the measured 0.5), and the mean absolute error was 0.18 eV (20% of the mean size) in rev-vdW-DF2, 0.33 (37%) in r²SCAN+rVV10, 0.18 (21%) in optB88-vdW and 0.27 (30%) in RPBE. These are too few for a pass.", "A lower arrangement may exist. A fragment that is no step's reactant has seldom had such a start.", "Of 161 random states and tops on covered faces, a search twice as long from another seed found one lower by over 0.1 eV for 29 (18%), by 1.12 eV at most, and only a higher one for 25. It found one for 1 of the 2 that had none.", "In 14 random cases with no spin in the narrower cells, VASP's r²SCAN+rVV10 gave the saddles' heights over their two ends within 0.008 eV of this program's on average (1.0% of their mean size), and 0.04 eV at worst."], "search": "The learned potential PET-MAD relaxed 73 starts, and then 32 changes to the lowest. Some were set aside, as a spectator broke up (5 starts); it bonded to a spectator (3 starts). Another learned potential relaxed the lowest again. DFT relaxed 4 of the proposed structures.", "reaction": "NH3(g) → NH2* + 0.5 H2(g)", "its_energy_eV": {"covered": {"rev-vdW-DF2": -0.21, "r²SCAN+rVV10": -0.3, "optB88-vdW": -0.19, "RPBE": 0.4, "range": "0.70 eV, 255% of their mean size (0.11 eV without RPBE)", "signs": "differ, but only by RPBE's"}, "clean": {"rev-vdW-DF2": -0.5, "r²SCAN+rVV10": -0.61, "optB88-vdW": -0.47, "RPBE": 0.08}}, "rise_from_the_clean_face_eV": {"rev-vdW-DF2": 0.3, "r²SCAN+rVV10": 0.31, "optB88-vdW": 0.28, "RPBE": 0.32, "range": "0.04 eV, 13% of their mean size (0.03 eV without RPBE)", "signs": "agree"}, "in_rev-vdW-DF2": {"bonded": "N to 2 Ir", "bonded_on_the_clean_face": "N to 2 Ir", "bonds_to_the_slab_Å": {"N1–Ir(s)": [2.11, 2.11]}, "own_bonds_Å": {"N1–H2": 1.02, "N1–H3": 1.02}, "bader_charge_e": -0.25, "bader_charges_e": {"N1": -0.98, "H2": 0.36, "H3": 0.37}, "work_function_eV": {"the_layer_alone": 4.1, "with_it": 3.88}, "wavenumbers_cm-1": "221 318 483 698 751 765 1468 3309 3415", "to_the_nearest_spectators_Å": ["H2–H(l) 2.83", "H2–H(l) 2.84", "N1–H(l) 4.89"], "structure_Å": "N1 0.00 0.00 1.52; H2 -0.73 -0.42 2.10; H3 0.73 0.42 2.09; Ir(s) -0.69 1.14 -0.12; Ir(s) 0.65 -1.17 -0.11; H(l) -3.53 -0.16 2.49; H(l) -1.90 -2.98 2.49; H(l) -1.37 4.61 2.41"}, "notes": ["Some of the clean face's values are from a cell of another width."], "run_times": ["a search for a fragment's layers with the learned potential PET-MAD (230 atoms): 4,885 s on 16 vCPUs (AMD EPYC).", "anneals by molecular dynamics, and relaxations with a learned potential, and not DFT (180 atoms): 146 s on one shared H100.", "relaxations with a learned potential, and not DFT, 2 runs (180 to 183 atoms): 1 to 2 s each on one shared H100.", "rev-vdW-DF2 relaxation of a slab in our DFT code, 9 runs (180 to 183 atoms): 156 to 461 s each on 16 vCPUs (AMD EPYC, Intel Xeon).", "a run of our DFT code that needed more memory, 4 runs (180 to 183 atoms): 265 to 486 s each on 16 vCPUs (AMD EPYC, Intel Xeon).", "rev-vdW-DF2 single point on a slab in our DFT code, with a search for lower electronic states, 4 runs (180 to 183 atoms): 625 to 957 s each on 32 vCPUs (AMD EPYC, Intel Xeon).", "a search for a fragment's poses with the learned potential PET-MAD (153 atoms): 178 s on 16 vCPUs (AMD EPYC).", "a search for a fragment's poses among spectators with the learned potential PET-MAD (183 atoms): 503 s on 16 vCPUs (Intel Xeon).", "r²SCAN+rVV10 single point on a slab in our DFT code, with a search for lower electronic states, 3 runs (180 to 183 atoms): 590 to 1,218 s each on 16 vCPUs (AMD EPYC, Intel Xeon).", "optB88-vdW single point on a slab in our DFT code, with a search for lower electronic states, 3 runs (180 to 183 atoms): 425 to 855 s each on 16 vCPUs (Intel Xeon).", "RPBE single point on a slab in our DFT code, with a search for lower electronic states, 3 runs (180 to 183 atoms): 511 to 619 s each on 16 vCPUs (Intel Xeon).", "rev-vdW-DF2 single point on a slab in our DFT code, with a search for lower electronic states, 2 runs (180 atoms): 123 to 213 s each on 16 vCPUs (Intel Xeon).", "rev-vdW-DF2 force constants of an adsorbate by finite differences in our DFT code (183 atoms): 2,782 s on 16 vCPUs (Intel Xeon)."]}